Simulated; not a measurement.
{"defect": "one of the stack's own Si–Si bonds", "passivant": "OH", "place": "1.2 Å into the Si from interface 1, Si(001) under nitrided SiO₂", "stack": "nitrided SiO₂ on Si(001)", "series": ["the passivants of one bond (at Si128–Si129, one of the stack's own Si–Si bonds) in a stack of nitrided SiO₂ on Si(001), by the passivant"], "model": "The clean cell has 262 atoms and is 12.2 × 12.2 Å in the plane. It repeats 18 Å of Si and 12 Å of amorphous SiO₂, with no vacuum. In the plane the Si has r²SCAN's lattice constant (a = 5.444 Å). The film is one small, fully bonded network of about 2.3 g/cm³, which stands in for the glass. It has six N atoms near interface 1 and three near interface 2, but its band edges and permittivity are taken as the pure oxide's. The channel's atoms with one, two and three bonds to O or N number 4, 4 and 2 at interface 1, and 4, 6 and 1 at interface 2. The cell is one of 48 networks that were annealed by switching bonds under a model of springs, with five H atoms on chosen sorts of site. The learned potential PET-MAD relaxed the lowest, and r²SCAN chose among eight for a low energy, a clean gap, a small field in the channel and a usual density. The cell was aged until 47 anneals and pushes with PET-MAD proposed nothing that r²SCAN put 0.01 eV lower. r²SCAN then relaxed its atoms and its period. A real interface has many local structures, and this is only one.", "method": "Plane-wave PAW DFT in our DFT code, with waves that fade out about a cutoff of 510 eV and end at 561, the one k-point (¼, ¼, ¼) and 0.01 eV of Gaussian smearing. The meta-GGA r²SCAN and the screened hybrid HSE06 each relaxed all the atoms, at a fixed lattice. The learned potential PET-MAD, which knows no charge, relaxed 44 starts of the bare defect and 62 with the passivant, and proposed their forms. Rough neutral single points, and then the relaxed states' orbitals, suggested which charges could be stable with the Fermi level between about -1.6 and 2.7 eV on HSE06's scale below. No charge past ±4 was tried, nor past ±2 in a cell that differs from the clean one only by an O atom or an added H. r²SCAN relaxed the likeliest forms, and any that were built by rule, with the charge +2, +1 or 0 when bare and +1, 0 or −1 with the passivant. In each charge that the bare defect or the passivated one held, it also relaxed any new form among the lowest two that another learned potential found from those forms and 32 or more distortions. For the bare and the passivated defect that search had two rounds, whose starts and forms are counted together, repeats included. The second had more and other distortions, and handed up to twice as many forms to r²SCAN. HSE06 relaxed the lowest of them, and further starts. Each charge's lowest state was then solved again with a free spin and a search for lower electronic states. A charge counts only if it stays at the defect, and its periodic images are removed by this study's own solution of Komsa and Pasquarello's model for layered dielectrics. The single points are only of the charges that HSE06 holds. So small a cell can't show a shallow level. A layer's band edges are calculated apart, in the same functional on a k-mesh, and lined up by the potential at its inner atoms. They are the bulk material's, and lack a thin layer's confinement, though a monolayer's are those of the lone sheet. A crystal's have r²SCAN's shift from spin–orbit coupling, which nothing else has, and a glass's lie in the tails of its bands. No energy has vibrations or temperature.", "known_errors": "Against 10 measured activation energies of H₂'s reaction with dangling bonds and of the H's loss, with zero-point terms, HSE06 was 0.35 eV off on average (16% of their size). That missed our marks, but beat predicting no change between like cases. The others' mean misses were: HISS 0.36 eV (17%), r²SCAN 0.39 eV (18%). At the Si and Ge of a channel, its barriers counted from H₂ in the gas were on average 0.33 eV too low (21%), and its energies to free an H atom 0.48 eV too high (18%). Some of the measured barriers count from H₂ dissolved in the oxide, which could move that first error by 0.1 eV (6%) either way. Those are all in Si, SiGe, SiC or SiO₂, and no other material's, passivant's or step's energy was checked. r²SCAN's anharmonic X–H stretches were on average 2.6% from 12 measured ones, some of them on free surfaces. That failed our check, as it did no better between like cases than predicting no change. Against 10 measured levels of dangling bonds at Si and SiC under SiO₂, HSE06 was 0.58 eV off on average (28% of the gap). That failed our check, as it did no better between like cases than predicting no change. On Si its +1/0 levels were on average 0.31 eV too low (28%), and its 0/−1 levels 0.13 eV too high (12%). On SiC those of a C adatom over a second-layer C, which may not be the measured centre, were 2.01 eV too high (62%). Against 46 measured levels of main-group defects in bulk crystals, placed in the middle of such stacks' channels, HSE06 gave a value for 43, and was 0.13 eV off on average (7% of the gap). That missed our marks, but beat predicting no change between like cases. Against 24 measured levels of transition metals placed likewise, HSE06 was 0.18 eV off on average (13% of the gap). That passed our check. Against 9 measured levels in insulators, which are less surely assigned, HSE06 gave a value for 7, and was 0.54 eV off on average (8% of the insulator's calculated gap), mostly too low. That missed our marks, but beat predicting no change between like cases. Against 36 measured valence offsets at insulators, HSE06 was 0.73 eV off on average (36% of their size), mostly too low. That missed our marks, but beat predicting no change between like cases. HSE06's isotropic hyperfine couplings were a median of 22% from 9 measured ones. That missed our marks, but beat predicting no change between like cases. A 4×4 k-mesh moved r²SCAN's formation energies of seven defects by up to 0.03 eV (about 1%) in a stack on Si that is 12 Å wide, and a Si vacancy's by 0.18 eV (about 5%) in one of 11 Å. The search for forms had one round unless the method says two, and it can miss a lower one, above all in a glass. After one round, a harder search put some charge over 0.1 eV lower in r²SCAN in 18 of 70 random defects, by 0.55 eV on average (19% of those formation energies) and up to 1.3. After two, a third round did so in 8 of 50 others, by 0.47 eV on average (23% of those formation energies) and up to 1.0. A state with fewer than two unpaired electrons had our DFT code's light search for lower electronic states, and its standard one lowered none of 180 such states. In 139 defects, VASP's r²SCAN levels on the same structures differed by 0.02 eV on average (0.8% of the first layer's HSE06 gap). In 73 cases drawn at random, a wider search from another seed found a passivated form over 0.1 eV lower in r²SCAN for 21, by up to 3.44 eV (74% of its binding energy). In 69 cases, VASP's r²SCAN binding energy on the same structures differed by 0.03 eV on average (0.5%).", "notes": ["In each charge the search preferred forms in which each group stays whole. One with other bonds can be lower.", "Bare: Other charges were tried only in r²SCAN, which gave none that HSE06 took up. This cell can't show a shallow level.", "With the passivant: In HSE06's charge 0 the defect's rebonding has left Si130 short of a bond, about 4 Å away and 1.1 Å into the Si from interface 1, Si(001) under nitrided SiO₂. In charge 0 an unpaired electron is centred there. A carrier on such an atom counts as staying at the defect, but the place given and the model of the images don't follow it there. ", "With the passivant: In HSE06's charge 0 one of the stack's own H atoms has left its bond (Si130–H132), which makes another defect. Its energy and levels include that reaction.", "With the passivant: At a level outside the gap of Si, one of the two charges would in time give its carrier to those bands. It stays at the defect here, since this thin cell's gap is wider or its own atoms hold it."], "conventions": "Edges, levels and orbitals count from each functional's own valence edge of Si, where that layer comes nearest to the bare defect. A built-in field makes that edge vary with depth, which moves any energy that changes the charge. A binding energy is what it takes to remove the passivant, and a reaction energy is negative where passivation gives energy off. An energy at an edge or at mid-gap has the Fermi level there in Si, and each defect in its lowest held charge. Atoms keep their numbers in the clean stack, added ones follow those, and z runs across the layers. Each near atom is at its periodic image nearest the defect, so a bond may cross the cell's edge. An IAO charge is an atom's charge in our DFT code's intrinsic atomic orbitals.", "band_edges_eV": {"HSE06": {"Si": {"valence": 0.0, "conduction": 1.13}, "amorphous SiO₂": {"valence": -3.81, "conduction": 3.66}}, "HISS": {"Si": {"valence": 0.0, "conduction": 1.41}, "amorphous SiO₂": {"valence": -4.31, "conduction": 4.23}}, "TASK": {"Si": {"valence": 0.0, "conduction": 1.0}, "amorphous SiO₂": {"valence": -3.62, "conduction": 4.88}}, "r²SCAN": {"Si": {"valence": 0.0, "conduction": 0.76}, "amorphous SiO₂": {"valence": -3.22, "conduction": 3.14}}, "G₀W₀ from HSE06, in the bulk crystal, on HSE06's scale, with no like correction to the defect's levels": {"known_error": "G₀W₀'s edges aren't shown to be better than the hybrids'. It has no vertex terms or vibrations, its gap of Si is 1.41 eV, or 26% over the 1.12 measured at room temperature, and a start from r²SCAN made seven crystals' gaps 6 to 15% narrower.", "Si": {"valence": -0.55, "conduction": 0.86}}}, "binding_energy_eV": {"against a free OH radical": {"with both in charge 0": {"HSE06": 2.51, "HISS": 2.63, "r²SCAN": 2.77}, "at the valence edge": {"HSE06": 3.86, "HISS": 4.22, "r²SCAN": 3.78}, "at mid-gap": {"HSE06": 3.3, "HISS": 3.51, "r²SCAN": 3.4}, "at the conduction edge": {"HSE06": 2.77, "HISS": 2.81, "r²SCAN": 3.02}}}, "reaction_energy_at_mid-gap_eV": {"exchanging atoms with O₂ molecules and H₂ molecules": {"HSE06": -2.91, "HISS": -3.29, "r²SCAN": -2.95}, "from H₂O, giving off 1/2 H₂": {"HSE06": -0.29, "HISS": -0.53, "r²SCAN": -0.47}}, "effect on the gap of Si": {"bare, it is neutral across the gap; with the passivant, it has a deep level in the gap": ["HSE06", "TASK"], "bare, it is neutral across the gap; with the passivant, it has the charge +1 across the gap, as a fixed charge or an ionised donor": ["HISS", "r²SCAN"]}, "lowest_held_charges_as_the_Fermi_level_rises_through_that_gap": {"bare": {"HSE06": ["0"], "HISS": ["0"], "TASK": ["0"], "r²SCAN": ["0"]}, "passivated": {"HSE06": ["+1", "−1"], "HISS": ["+1"], "TASK": ["+1", "−1"], "r²SCAN": ["+1"]}}, "charge_transition_levels_eV": {"bare": "No deep level was found.", "passivated": {"+1/0, which are never the lowest together in HSE06": {"HSE06": 1.35, "HISS": 1.59, "TASK": 1.09, "r²SCAN": 1.01}, "+1/−1": {"HSE06": 1.11, "HISS": 1.42, "TASK": 0.89, "r²SCAN": 0.83}, "0/−1, which are never the lowest together in HSE06": {"HSE06": 0.87, "HISS": 1.25, "TASK": 0.69, "r²SCAN": 0.65}}}, "agreement_of_the_functionals": {"spread_of_the_binding_energy_at_mid-gap": "0.21 eV, or 6% of HSE06's binding energy", "all_give_the_reaction_with_the_elements_one_sign": true}, "bare_at_mid-gap_in_HSE06": [{"charge": "0", "net_spin_moment_mu_B": 0, "atoms": [{"atom": "Si128", "bonds_angstrom": {"N142": 1.764, "Si117": 2.351, "Si112": 2.376, "Si129": 2.515}, "bond_angles_degrees": [102.6, 103.7, 104.7, 107.9, 115.4, 120.9], "iao_charge": 0.41, "iao_charge_in_the_clean_stack": 0.41}, {"atom": "Si129", "bonds_angstrom": {"O240": 1.678, "Si118": 2.355, "Si119": 2.355, "Si128": 2.515}, "bond_angles_degrees": [103.4, 105.1, 108.6, 108.7, 109.7, 120.7], "iao_charge": 0.53, "iao_charge_in_the_clean_stack": 0.53}], "distances_across_the_defect_angstrom": {"Si128–Si129": 2.51}, "largest_move_of_a_host_atom_angstrom": {"within 5 Å": 0.0, "beyond": 0.0}, "included_correction_for_periodic_images_eV": 0.0}], "passivated_in_HSE06": [{"charge": "+1", "net_spin_moment_mu_B": 0, "atoms": [{"atom": "O263", "bonds_angstrom": {"H264": 0.968, "Si129": 1.773, "Si128": 1.835}, "bond_angles_degrees": [104.8, 109.9, 145.0], "iao_charge": -0.73}, {"atom": "H264", "bonds_angstrom": {"O263": 0.968}, "iao_charge": 0.42}, {"atom": "Si128", "bonds_angstrom": {"N142": 1.731, "O263": 1.835, "Si117": 2.322, "Si112": 2.361}, "bond_angles_degrees": [92.6, 93.8, 108.3, 110.3, 114.4, 129.9], "iao_charge": 0.82, "iao_charge_in_the_clean_stack": 0.41}, {"atom": "Si129", "bonds_angstrom": {"O240": 1.646, "O263": 1.773, "Si119": 2.335, "Si118": 2.335}, "bond_angles_degrees": [96.2, 98.1, 108.5, 113.6, 115.6, 120.4], "iao_charge": 0.96, "iao_charge_in_the_clean_stack": 0.53}], "distances_across_the_defect_angstrom": {"Si128–Si129": 3.44}, "new_bonds_angstrom": {"Si128–O263": 1.84, "Si129–O263": 1.77, "O263–H264": 0.97}, "broken_bonds_angstrom": {"Si128–Si129": 3.44}, "largest_move_of_a_host_atom_angstrom": {"within 5 Å": 0.47, "beyond": 0.06}, "included_correction_for_periodic_images_eV": 0.09, "near_atoms_angstrom": {"O263": [-0.07, 0.16, 0.07], "H264": [0.33, 0.24, 0.95], "Si128": [0.16, -1.61, -0.38], "Si129": [-0.83, 1.69, -0.39], "N142": [-0.09, -2.14, 1.25], "O240": [-1.18, 2.24, 1.12], "O228": [-1.78, -0.04, 2.2], "Si112": [2.18, -1.2, -1.54], "Si157": [-1.58, -1.68, 2.08], "Si119": [0.99, 2.53, -1.58], "Si117": [-1.61, -2.25, -1.73], "Si110": [1.54, 0.64, -2.93], "Si118": [-2.73, 1.21, -1.67], "Si174": [-1.73, 1.57, 2.51], "O252": [3.41, 1.21, 0.23], "Si160": [1.15, -2.83, 2.26], "H132": [0.78, -3.87, -0.16], "O210": [1.25, -1.64, 3.37], "Si123": [3.96, -0.27, -0.27], "Si121": [3.0, 2.71, -0.32], "O195": [2.53, -2.91, 1.41], "Si101": [2.76, -3.04, -2.88], "Si107": [-0.91, -4.17, -2.95]}}, {"charge": "0", "net_spin_moment_mu_B": 1, "atoms": [{"atom": "O263", "bonds_angstrom": {"H264": 0.961, "Si129": 1.665}, "bond_angles_degrees": [115.0], "iao_charge": -0.82}, {"atom": "H264", "bonds_angstrom": {"O263": 0.961}, "iao_charge": 0.4}, {"atom": "Si128", "bonds_angstrom": {"H132": 1.528, "N142": 1.749, "Si117": 2.309, "Si112": 2.365}, "bond_angles_degrees": [96.1, 99.0, 100.2, 111.9, 113.2, 128.6], "iao_charge": 0.6, "iao_charge_in_the_clean_stack": 0.41}, {"atom": "Si129", "bonds_angstrom": {"O240": 1.658, "O263": 1.665, "Si119": 2.338, "Si118": 2.349}, "bond_angles_degrees": [97.6, 104.1, 108.0, 111.0, 113.3, 120.7], "iao_charge": 1.01, "iao_charge_in_the_clean_stack": 0.53}, {"atom": "Si130", "bonds_angstrom": {"Si120": 2.31, "Si111": 2.383, "Si131": 2.435}, "bond_angles_degrees": [106.9, 121.2, 131.6], "iao_charge": -0.1, "iao_charge_in_the_clean_stack": 0.02}, {"atom": "H132", "bonds_angstrom": {"Si128": 1.528}, "iao_charge": -0.16, "iao_charge_in_the_clean_stack": -0.1}], "distances_across_the_defect_angstrom": {"Si128–Si129": 4.02}, "new_bonds_angstrom": {"Si128–H132": 1.53, "Si129–O263": 1.67, "O263–H264": 0.96}, "broken_bonds_angstrom": {"Si128–Si129": 4.02, "Si130–H132": 2.17}, "largest_move_of_a_host_atom_angstrom": {"within 5 Å": 1.07, "beyond": 0.09}, "hirshfeld_spins": {"Si130": 0.51}, "hyperfine_couplings_MHz": [{"atom": "Si130", "isotope": "Si-29", "isotropic": -122.3, "principal_values": [-262.9, -53.0, -51.0]}, {"atom": "Si128", "isotope": "Si-29", "isotropic": -53.8, "principal_values": [-76.1, -42.8, -42.4]}, {"atom": "H132", "isotope": "H-1", "isotropic": 7.3, "principal_values": [-2.9, -2.3, 27.1]}, {"atom": "Si131", "isotope": "Si-29", "isotropic": 23.1, "principal_values": [19.7, 22.8, 26.6]}], "localised_orbitals": [{"eV": 0.24, "spin": "up", "filling": 1.0, "share_on_the_near_atoms": 0.78, "largest_shares": {"Si130": 0.41, "H132": 0.09}}], "included_correction_for_periodic_images_eV": 0.0}, {"charge": "−1", "net_spin_moment_mu_B": 0, "atoms": [{"atom": "O263", "bonds_angstrom": {"H264": 0.959, "Si128": 1.648}, "bond_angles_degrees": [121.1], "iao_charge": -0.83}, {"atom": "H264", "bonds_angstrom": {"O263": 0.959}, "iao_charge": 0.38}, {"atom": "Si128", "bonds_angstrom": {"O263": 1.648, "N142": 1.751, "Si117": 2.347, "Si112": 2.352}, "bond_angles_degrees": [90.0, 104.9, 105.4, 110.5, 113.6, 131.2], "iao_charge": 0.92, "iao_charge_in_the_clean_stack": 0.41}, {"atom": "Si129", "bonds_angstrom": {"O240": 1.701, "Si118": 2.402, "Si119": 2.407}, "bond_angles_degrees": [99.8, 106.3, 109.3], "iao_charge": 0.33, "iao_charge_in_the_clean_stack": 0.53}], "distances_across_the_defect_angstrom": {"Si128–Si129": 4.59}, "new_bonds_angstrom": {"Si128–O263": 1.65, "O263–H264": 0.96}, "broken_bonds_angstrom": {"Si128–Si129": 4.59}, "largest_move_of_a_host_atom_angstrom": {"within 5 Å": 1.73, "beyond": 0.1}, "localised_orbitals": [{"eV": 0.21, "spin": "both", "filling": 1.0, "share_on_the_near_atoms": 0.69, "largest_shares": {"Si129": 0.29, "Si126": 0.1, "Si119": 0.08, "Si118": 0.04}}], "included_correction_for_periodic_images_eV": 0.06}], "hydrogen's_vibrations_in_r²SCAN": {"charge": "+1", "stretches_with_only_that_bond's_atoms_moving_per_cm": [{"bond": "O263–H264", "length_angstrom": 0.972, "with_H": {"harmonic": 3653, "anharmonic_fundamental": 3470}, "with_D": {"harmonic": 2659, "anharmonic_fundamental": 2562}}]}, "higher_forms_with_the_passivant": {"charge +1": {"r²SCAN": [{"eV_higher": 1.19, "net_spin_moment_mu_B": 0, "new_bonds_angstrom": {"Si128–H132": 1.71, "Si129–O263": 1.68, "O263–H264": 0.97}, "broken_bonds_angstrom": {"Si128–Si129": 4.44}}, {"eV_higher": 1.25, "net_spin_moment_mu_B": 0, "new_bonds_angstrom": {"Si128–H132": 1.71, "Si129–O263": 1.68, "O263–H264": 0.97}, "broken_bonds_angstrom": {"Si128–Si129": 4.42}}]}, "charge 0": {"HSE06": [{"eV_higher": 0.13, "net_spin_moment_mu_B": 1, "new_bonds_angstrom": {"Si128–O263": 1.69, "O263–H264": 0.96}, "broken_bonds_angstrom": {"Si128–Si129": 4.02}}], "r²SCAN": [{"eV_higher": 0.14, "net_spin_moment_mu_B": 1, "new_bonds_angstrom": {"Si128–O263": 1.7, "O263–H264": 0.96}, "broken_bonds_angstrom": {"Si128–Si129": 4.02}}, {"eV_higher": 0.64, "net_spin_moment_mu_B": 1, "new_bonds_angstrom": {"Si128–H132": 1.52, "Si129–O263": 1.68, "O263–H264": 0.97}, "broken_bonds_angstrom": {"Si128–Si129": 4.51, "Si130–H132": 2.15}}, {"eV_higher": 0.69, "net_spin_moment_mu_B": 1, "new_bonds_angstrom": {"Si128–H132": 1.53, "Si129–O263": 1.68, "O263–H264": 0.97}, "broken_bonds_angstrom": {"Si128–Si129": 4.48, "Si130–H132": 2.13}}]}, "charge −1": {"r²SCAN": [{"eV_higher": 0.29, "net_spin_moment_mu_B": 0, "new_bonds_angstrom": {"Si128–H132": 1.49, "Si129–O263": 1.66, "O263–H264": 0.96}, "broken_bonds_angstrom": {"Si128–Si129": 4.08, "Si130–H132": 2.71}}, {"eV_higher": 0.93, "net_spin_moment_mu_B": 0, "new_bonds_angstrom": {"Si128–H132": 1.49, "Si129–O263": 1.68, "O263–H264": 0.97}, "broken_bonds_angstrom": {"Si128–Si129": 4.53, "Si130–H132": 2.74}}]}}, "run_times": ["r²SCAN relaxation in our DFT code, 6 runs (262 atoms): 54 to 420 s each on 16 vCPUs (AMD EPYC, Intel Xeon).", "search of the defect's forms with the learned potential PET-MAD, 4 runs (262 to 264 atoms): 336 to 483 s each on 16 vCPUs (AMD EPYC, Intel Xeon).", "r²SCAN single point with a search for lower states in our DFT code, 2 runs (262 atoms): 113 to 115 s each on 16 vCPUs (AMD EPYC).", "r²SCAN rough single points on the proposed forms in our DFT code, 4 runs (262 to 264 atoms): 38 to 232 s each on 16 vCPUs (AMD EPYC, Intel Xeon).", "relaxations with a learned potential, and not DFT, 8 runs (262 to 264 atoms): 5 to 13 s each on one shared H100.", "HSE06 relaxation in our DFT code, 2 runs (262 atoms): 13 to 19 s each on one H200.", "HSE06 single point with a search for lower states in our DFT code, 2 runs (262 atoms): 33 to 37 s each on one H200.", "HISS single point with a search for lower states in our DFT code, 2 runs (262 atoms): 49 to 62 s each on one H200.", "TASK single point with a search for lower states in our DFT code, 2 runs (262 atoms): 124 to 135 s each on 16 vCPUs (AMD EPYC).", "r²SCAN relaxation in our DFT code, 23 runs (264 atoms): 12 to 25 s each on one H100.", "r²SCAN single point with a search for lower states in our DFT code, 4 runs (264 atoms): 12 to 15 s each on one H100.", "HSE06 relaxation in our DFT code, 4 runs (264 atoms): 15 to 33 s each on one H100.", "HSE06 single point with a search for lower states in our DFT code, 3 runs (264 atoms): 34 to 37 s each on one H100.", "HISS single point with a search for lower states in our DFT code, 3 runs (264 atoms): 49 to 51 s each on one H100.", "TASK single point with a search for lower states in our DFT code, 3 runs (264 atoms): 12 to 18 s each on one H100.", "r²SCAN displacements of hydrogen in our DFT code (264 atoms): 449 s on 16 vCPUs (AMD EPYC 9755)."]}